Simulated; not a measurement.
{"formula": "Y8As4PSe3", "space_group": "R-3m", "property": "Bader charges", "method": {"name": "r²SCAN, with Bader's analysis of the density", "program": "our DFT code", "known_error": "In our tests on over 100 crystals, our DFT code's and VASP's mean charges of an element differed by 0.01 e in the median, and by about 0.3 e at most, in perchlorates, where our DFT code's match a calculation with all the electrons."}, "notes": ["A Bader charge is not an oxidation state: in a salt it's usually smaller, and in an alloy it also counts how the atoms share the space.", "Our own script averages the atoms' charges, and gives any maximum of the density on a bond between two like atoms of a non-metal or metalloid to those atoms.", "Electrons between the atoms, as in an electride, count as an atom's unless the density has a maximum there."], "values": {"mean_charges_e": {"Y": 1.79, "As": -1.94, "P": -2.0, "Se": -1.53}, "mean_basin_volumes_Å3": {"Y": 15.7, "As": 33.1, "P": 32.4, "Se": 32.2}}, "structure": {"cell": {"a": 8.18, "c": 20.02}, "sites": [["Y", "6c", 0, 0, 0.254], ["Y", "18h", 0.1626, 0.8374, 0.5848], ["As", "3a", 0, 0, 0], ["As", "9e", 0.5, 0, 0], ["P", "3b", 0, 0, 0.5], ["Se", "9d", 0.5, 0, 0.5]], "relaxed_in": "r²SCAN", "starting_structure": "a calculated one from the Alexandria database"}, "ground_state": {"method": "r²SCAN", "program": "our DFT code", "energy_above_hull_meV_per_atom": 9, "magnetic_order": "none"}, "run_times": {"this_property": ["Our DFT code, r²SCAN single point with Bader charges (16 atoms, 8×8×8 k-mesh): 27 s on 16 vCPUs (AMD EPYC)."]}}